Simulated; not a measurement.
{"formula": "V12FeSn3", "space_group": "Pmmm", "property": "Mössbauer parameters", "of": {"nucleus": "119Sn"}, "method": {"name": "r²SCAN", "program": "dft", "known_error": "In our tests its isomer shifts missed 27 measured ones by 0.12 mm/s on average, and its splittings were typically a quarter off, and too large for tin(II)."}, "notes": ["The parameters are for atoms at rest. Velocities are for the γ ray of 23.87 keV. The splitting has the sign of eQVzz, for the excited level's tabulated quadrupole moment Q of −132 mb (Stone, IAEA, INDC(NDS)-0833, 2021). A site's number counts its element's sites in the structure's order.", "The hyperfine field rests on the calculated magnetic order, leaves out its orbital and dipolar parts, and isn't given as a value. At Sb in Pd₂MnSb it was 15% too large (Phys. Rev. C 13, OSTI 7362589).", "The isomer shift is against CaSnO₃ or SnO₂, from the density at the nucleus by a straight line that is fitted to the measured shifts of 27 sites. How well it ranks similar crystals hasn't been tested.", "Spin–orbit coupling is left out, which can move the gradients at and beside Sn. In our tests it moved some heavy elements' by next to nothing, and Bi's in Bi₂Se₃ by over half.", "The gradients are those of the magnetic state, whose order, uneven filling of the orbitals or slight distortion can give a site a gradient or an asymmetry that the structure's symmetry forbids.", "Where the asymmetry is near 1, the signs and Vzz's axis say little.", "The remaining notes are on the crystal's structure and ground state.", "r²SCAN puts the magnetic metals Cr, Fe and Co too low in energy beside many of their compounds, so one that has been made can seem unstable, most of all where that element is among its competing phases.", "r²SCAN can give a metal moments that are too large, or that the real one lacks, and can choose the wrong order."], "caution": "The crystal's structure or ground state is in some doubt; see the notes after the results.", "structure": {"cell": {"a": 4.879, "b": 4.862, "c": 9.743}, "sites": [["V", "2m", 0, 0.2641, 0], ["V", "2n", 0, 0.2454, 0.5], ["V", "2s", 0.5, 0, 0.113], ["V", "2s", 0.5, 0, 0.3688], ["V", "4x", 0.2614, 0.5, 0.2377], ["Fe", "1f", 0.5, 0.5, 0], ["Sn", "1h", 0.5, 0.5, 0.5], ["Sn", "2q", 0, 0, 0.2485]], "relaxed_in": "r²SCAN", "starting_structure": "a guess, made by putting other elements into a known structure and scaling its cell"}, "values": {"sites": {"Sn1": {"isomer_shift_mm_per_s": 1.43, "quadrupole_splitting_mm_per_s": -0.34, "Vzz_1e21_V_per_m2": 4.07, "asymmetry": 0.05, "Vzz_axis": "along c", "contact_hyperfine_field_T": null}, "Sn2": {"isomer_shift_mm_per_s": 1.47, "quadrupole_splitting_mm_per_s": 0.07, "Vzz_1e21_V_per_m2": -0.8, "asymmetry": 0.85, "Vzz_axis": "along c", "contact_hyperfine_field_T": null}}, "mean_isomer_shift_mm_per_s": 1.45}, "ground_state": {"method": "r²SCAN", "program": "dft", "energy_above_hull_meV_per_atom": 61, "magnetic_order": "ferrimagnetic", "kind_of_order_is_decided_in_this_method": false}, "notes_on_the_results": {"notes": ["At Sn1 the calculation gives a contact hyperfine field of −4.6 T, counted as positive along the crystal's net spin moment.", "At Sn2 the calculation gives a contact hyperfine field of −7.8 T, counted as positive along the crystal's net spin moment.", "By Löwdin's projections, Sn1's valence shell holds 1.32 s and 3.39 p electrons, of which the p orbital along the axis of Vzz holds 1.11 electrons, and the two across it 1.14 each on average; Sn2's valence shell holds 1.32 s and 3.37 p electrons, of which the p orbital along the axis of Vzz holds 1.12 electrons, and the two across it 1.12 each on average. These counts move charge from anions to cations, so they compare only between sites with like neighbours, and to about 0.03 electron. In our tests an imbalance of under 0.2 electron followed the gradient poorly. In a few test crystals an s electron was worth about +3.6 mm/s of shift, and a p electron −0.4.", "The remaining notes are on the crystal's structure and ground state.", "The magnetic order is undecided, since the lowest states are too close to rank with confidence."]}, "run_times": {"this_property": ["r²SCAN single point with electric field gradients, 2 runs (16 atoms, spin-polarised): 57 s (392 k-points) and 1.8 min (800 k-points) on 16 vCPUs (AMD EPYC).", "r²SCAN single point (16 atoms, 392 k-points, spin-polarised): 90 s on 16 vCPUs (AMD EPYC).", "Together these used 68 vCPU-minutes."]}}